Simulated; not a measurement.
{"property": "core-level binding energies and their shifts (XPS)", "surface": "hydroxylated wurtzite ZnO(0001), with 5.6 bridging OH per nm²", "species": "What this step leaves on the surface.", "step": "Oxidant's insertion, on hydroxylated wurtzite ZnO(0001), with 5.6 bridging OH per nm²: first ZnEt₂ binds at O–H and loses Et as C₂H₆; and in this step H₂O₂ puts one oxygen into the grafted atom's bond to Et", "equation": "O–ZnEt* + H₂O₂ → O–Zn(OEt)* + H₂O", "notation": "A star marks what is bound to the surface. The atoms before a grafted atom count the surface's hydrogens that its ligands have taken, and it may be bonded to more. Et is ethyl.", "molecules": ["ZnEt₂, diethylzinc (DEZ)", "H₂O₂, hydrogen peroxide"], "structure_from": "r²SCAN+rVV10 in our DFT code relaxed it, after a search with a learned potential. In that functional the step's energy is -3.79 eV, where a negative one is downhill. That doesn't show that the step occurs, and the product may have lower forms.", "series": ["Core levels after a step on several surfaces: first ZnEt₂ binds at X–H and loses Et as C₂H₆; and in this step H₂O₂ puts one oxygen into the grafted atom's bond to Et, changing the surface", "Core levels after a step on hydroxylated wurtzite ZnO(0001), with 5.6 bridging OH per nm²: first ZnEt₂ binds at O–H and loses Et as C₂H₆; and in this step a molecule puts one oxygen into the grafted atom's bond to Et, changing the molecule"], "slab": "The slab was cut from the bulk crystal, with 4 bilayers, of which the lowest 2 are held. It has one OH for every two top Zn, at places that were sought with the learned potential PET-MAD and ranked in r²SCAN+rVV10. Its back has H on half of the O, which fills its bands. Here its cell has 55 O, 49 Zn, 16 H and 2 C in all, on 1.08 nm², which makes 0.92 of the added species per nm². The slab is undoped, so the field of the crystal's spontaneous polarisation isn't screened by carriers.", "definition": "A binding energy is the energy that takes one electron out of that atom's core shell, with the other electrons relaxed and the nuclei held, as in the main line of an X-ray photoelectron spectrum (XPS). It counts from the clean face's vacuum level, with the substrate's own lines held where they are on the clean face, as spectra are aligned in practice. A measured spectrum counts from the sample's Fermi level, and so lies several eV lower, so it's the distances between the lines here, the substrate's included, that compare with one. A shift is this line less the other, so that a positive one is a higher binding energy. Its initial-state part is the change in the depth of the shell's Kohn–Sham level without a hole, and its final-state part is the rest, which is negative where the hole is better screened. Satellites, multiplets and vibrations are left out.", "method": "Plane-wave PAW DFT in VASP 6.6.1, in r²SCAN, HSE06 and PBEsol, all on that one structure, with a cutoff of 450 eV, real-space projectors, Gaussian smearing of 0.05 eV, the Γ point, and the Coulomb kernel cut off across the vacuum. The PAW files are O, Zn, H and C. Each energy is the difference of two self-consistent total energies, with and without the hole (ΔSCF). The hole is spherical and has no spin, and the rest of the core is frozen. The runs have no spin. The electron leaves the slab. Our own classical correction turns the thin slab, with a hole in every cell, into a thick solid with one hole. It treats the hole as a charge in a layered dielectric (after Komsa and Pasquarello, Phys. Rev. Lett. 110, 095505, 2013), whose permittivity is the slab's own answer to a field in r²SCAN. With a hole the bands' fillings are held, with few or no empty bands, so VASP's warnings of too few bands and of their order are expected. The energy is minimised until a step gains under 3 meV, or for at most 16 steps (twice, if those still gain over 30), in PBEsol from the ground state's orbitals, and then in each other functional from the last one's. That aims at the state which grows out of the ground state, though where the hole pulls an empty level down, electrons can drift into it. Charges are Bader's, from critic2, and count the hole's own. They're only a rough guide to a shift, since a hole makes its atom's basin swell, and the border between two atoms of one element moves easily. So a species' gain of Bader electrons overstates what the hole draws from the slab, most of all where its atom is bonded to the surface. A bond here is a distance within about 0.4 Å of the sum of two covalent radii.", "scale": "The calculation gives only differences, so each functional is made to match one measured line of each element, which no shift depends on: Zn 2p3/2 at 1021.8 eV from the Fermi level in zinc (as given by the X-Ray Data Booklet), with HSE06 made to match r²SCAN on ZnMe2 gas instead; O 1s at 539.9 eV in H2O gas (as given by Ozaki et al., 2016); C 1s at 290.84 eV in CH4 gas (as given by Wang and Chong, 2025). ", "known_errors": "Our lab check was on OH, water and small molecules on oxides, half of them on TiO₂. r²SCAN missed 14 measured shifts between two lines of one element in one sample by 0.30 eV on average, or 11% of their mean size (HSE06 by 0.31 eV and PBEsol by 0.29 eV), and by 1.1 at most, and had the right sign in 14 of the 14 of 0.2 eV or more. It missed 4 distances between lines of unlike elements by 0.34 eV on average, or 0.16% (HSE06 by 0.26 eV and PBEsol by 0.53 eV), and by 0.5 at most. That met our own marks. It had no case like this one, with such a species on this sort of substrate, so these values' errors may be larger. The scale of Zn is set in a metallic crystal, and carries over to other materials less well. On such scales r²SCAN's binding energies of gases were off from measurements by -0.1 to +0.1 eV for Sn, -1.2 to -0.3 eV for Ti, -1.1 to -0.3 eV for Cr, +0.3 to +0.4 eV for Fe and +0.2 to +0.9 eV for Co (at most 0.3%), and no other element was tested. A distance between such a line and another element's has that error too, and shifts between like compounds should be surer. On the molecules by which we chose the PAW files, r²SCAN's shifts differed on average from those of all-electron PySCF, whose whole core relaxes, by 0.14 eV for Zn (6%; 3 molecules; 0.29 eV in the final-state part alone), 0.03 eV for O (2%; 8 molecules; 0.05 eV in the final-state part alone) and 0.05 eV for C (1%; 10 molecules; 0.03 eV in the final-state part alone). In tests on a few insulators and semiconductors, a line moved by 0.03 eV on average and 0.16 at most with the holes twice as far apart, at the same coverage (21 holes, in PBEsol); by 0.03 eV on average and 0.10 at most with a thicker slab (9 holes, in PBEsol); by 0.01 eV on average and 0.08 at most with a finer k-mesh (15 holes, in PBEsol); by 0.03 eV on average and 0.13 at most with a cutoff of 600 eV and exact projectors (9 holes, in r²SCAN). Between our thin slabs of one compound, the distance of the substrate's own lines from each other varies by up to about 0.4 eV (0.7 in SrTiO₃). No shift of a surface species from a free molecule was checked against measurements, and such a one also has the error of the face's vacuum level. The lines are for this coverage, and include the field of the species in the other cells. In three PBEsol tests outside metals, a quarter of the coverage moved a line by 0.14 to 0.37 eV, or 14 to 27% of the species' change to the vacuum level. A line also depends on its structure: bonds 0.02 Å shorter moved one molecule's Hf 4f by 0.22 eV.", "doubts_on_the_structure": ["Each line's atom is described by its bonds in the structure that was used."], "not_calculated": "The lines of 1 further sort of atom in or beside the species.", "substrate": {"about": "Its own lines are of a hole on one atom near the clean slab's middle, which is only 5 Å under its outermost atoms, moved by their initial-state shifts to the mean of that element's atoms there.", "doubt": "This polar slab has a field of its own, which tilted the inner levels by about 0.14 eV a bilayer in a PBEsol test of one ending. That lowers the top's lines against the substrate's own by roughly 0.2 eV, which isn't taken out, and can be most of a shift.", "binding_energy_eV": {"Zn 2p3/2": {"r²SCAN": 1024.07, "HSE06": 1024.06, "PBEsol": 1024.09}, "O 1s": {"r²SCAN": 533.28, "HSE06": 533.11, "PBEsol": 533.52}}, "standard_deviation_of_those_atoms'_levels_in_r²SCAN_eV": {"Zn": 0.13, "O": 0.07}, "electronic_permittivity_in_the_slab's_middle_in_r²SCAN": 4.7, "change_of_the_vacuum_level_from_the_clean_face's_in_r²SCAN_eV": 1.39}, "lines": [{"line": "Zn 2p3/2", "atom": "Zn1", "which_is": "Zn in C2H5OZn, bonded to O, and to 2 O of the surface", "atoms_like_it_with_itself": 1, "bond_lengths_ang": {"O": [1.98], "surface O": [1.81, 1.91]}, "height_over_the_clean_face's_outermost_heavy_atom_ang": 0.9, "binding_energy_eV": {"r²SCAN": 1024.49, "HSE06": 1024.54, "PBEsol": 1024.46}, "shifts": [{"from": "the substrate's own line", "eV": {"r²SCAN": 0.42, "HSE06": 0.48, "PBEsol": 0.37}, "initial-state_part_in_r²SCAN_eV": 0.26, "final-state_part_in_r²SCAN_eV": 0.16}, {"from": "free ZnEt2's Zn bonded to 2 C", "eV": {"r²SCAN": -3.93, "HSE06": -3.87, "PBEsol": -3.9}, "initial-state_part_in_r²SCAN_eV": -3.05, "final-state_part_in_r²SCAN_eV": -0.88}], "in_r²SCAN": {"bader_charge_without_and_with_the_hole_e": [1.21, 1.79], "species'_gain_of_bader_electrons_with_the_hole": 0.34, "correction_for_the_hole's_images_already_included_eV": 3.1}}, {"line": "O 1s", "atom": "O2", "which_is": "O in C2H5OZn, bonded to C and Zn, and to Zn of the surface", "atoms_like_it_with_itself": 1, "bond_lengths_ang": {"C": [1.41], "Zn": [1.98], "surface Zn": [1.98]}, "height_over_the_clean_face's_outermost_heavy_atom_ang": 0.7, "binding_energy_eV": {"r²SCAN": 534.16, "HSE06": 534.1, "PBEsol": 534.3}, "shifts": [{"from": "the substrate's own line", "eV": {"r²SCAN": 0.89, "HSE06": 0.98, "PBEsol": 0.78}, "initial-state_part_in_r²SCAN_eV": 0.04, "final-state_part_in_r²SCAN_eV": 0.85}, {"from": "free H2O2's O bonded to H and O", "eV": {"r²SCAN": -6.71, "HSE06": -6.8, "PBEsol": -6.67}, "initial-state_part_in_r²SCAN_eV": -3.66, "final-state_part_in_r²SCAN_eV": -3.05}], "in_r²SCAN": {"bader_charge_without_and_with_the_hole_e": [-1.21, -0.73], "species'_gain_of_bader_electrons_with_the_hole": 0.29, "correction_for_the_hole's_images_already_included_eV": 3.15}}, {"line": "C 1s", "atom": "C3", "which_is": "C in C2H5OZn, bonded to 2 H, O and C", "atoms_like_it_with_itself": 1, "bond_lengths_ang": {"H": [1.1, 1.1], "O": [1.41], "C": [1.51]}, "height_over_the_clean_face's_outermost_heavy_atom_ang": 1.4, "binding_energy_eV": {"r²SCAN": 289.32, "HSE06": 289.37, "PBEsol": 289.28}, "shifts": [{"from": "free ZnEt2's C bonded to 2 H, C and Zn", "eV": {"r²SCAN": -0.13, "HSE06": -0.1, "PBEsol": -0.34}, "initial-state_part_in_r²SCAN_eV": 0.62, "final-state_part_in_r²SCAN_eV": -0.75}], "in_r²SCAN": {"bader_charge_without_and_with_the_hole_e": [0.56, -0.57], "species'_gain_of_bader_electrons_with_the_hole": 0.19, "correction_for_the_hole's_images_already_included_eV": 3.28}}, {"line": "C 1s", "atom": "C4", "which_is": "C in C2H5OZn, bonded to 3 H and C", "atoms_like_it_with_itself": 1, "bond_lengths_ang": {"H": [1.09, 1.09, 1.09], "C": [1.51]}, "height_over_the_clean_face's_outermost_heavy_atom_ang": 2.9, "binding_energy_eV": {"r²SCAN": 288.21, "HSE06": 288.23, "PBEsol": 288.21}, "shifts": [{"from": "free ZnEt2's C bonded to 3 H and C", "eV": {"r²SCAN": -2.16, "HSE06": -2.14, "PBEsol": -2.2}, "initial-state_part_in_r²SCAN_eV": -1.18, "final-state_part_in_r²SCAN_eV": -0.98}], "in_r²SCAN": {"bader_charge_without_and_with_the_hole_e": [0.02, -1.1], "species'_gain_of_bader_electrons_with_the_hole": 0.17, "correction_for_the_hole's_images_already_included_eV": 3.55}}, {"line": "O 1s", "atom": "O5", "which_is": "surface O bonded to H and Zn, and to Zn of the species", "atoms_like_it_with_itself": 1, "bond_lengths_ang": {"H": [0.97], "Zn": [1.98], "species Zn": [1.91]}, "hydrogen_bonds": ["donated to O, 2.08 Å from the H"], "height_over_the_clean_face's_outermost_heavy_atom_ang": 0.6, "binding_energy_eV": {"r²SCAN": 534.35, "HSE06": 534.27, "PBEsol": 534.43}, "shifts": [{"from": "the substrate's own line", "eV": {"r²SCAN": 1.08, "HSE06": 1.16, "PBEsol": 0.9}, "initial-state_part_in_r²SCAN_eV": -0.04, "final-state_part_in_r²SCAN_eV": 1.12}], "in_r²SCAN": {"bader_charge_without_and_with_the_hole_e": [-1.3, -0.82], "correction_for_the_hole's_images_already_included_eV": 3.06}}, {"line": "Zn 2p3/2", "atom": "Zn6", "which_is": "surface Zn bonded to 3 O, and to O of the species", "atoms_like_it_with_itself": 1, "bond_lengths_ang": {"O": [1.96, 2.01, 2.01], "species O": [1.98]}, "height_over_the_clean_face's_outermost_heavy_atom_ang": -1.3, "binding_energy_eV": {"r²SCAN": 1024.27, "HSE06": 1024.32, "PBEsol": 1024.24}, "shifts": [{"from": "the substrate's own line", "eV": {"r²SCAN": 0.2, "HSE06": 0.26, "PBEsol": 0.15}, "initial-state_part_in_r²SCAN_eV": 0.08, "final-state_part_in_r²SCAN_eV": 0.12}], "in_r²SCAN": {"bader_charge_without_and_with_the_hole_e": [1.28, 1.86], "correction_for_the_hole's_images_already_included_eV": 2.89}}, {"line": "O 1s", "atom": "O7", "which_is": "surface O bonded to Zn, and to Zn of the species", "atoms_like_it_with_itself": 1, "bond_lengths_ang": {"Zn": [1.9], "species Zn": [1.81]}, "hydrogen_bonds": ["accepted from O, 1.87 Å from the H"], "height_over_the_clean_face's_outermost_heavy_atom_ang": 0.7, "binding_energy_eV": {"r²SCAN": 531.6, "HSE06": 531.42, "PBEsol": 531.9}, "shifts": [{"from": "the substrate's own line", "eV": {"r²SCAN": -1.68, "HSE06": -1.69, "PBEsol": -1.62}, "initial-state_part_in_r²SCAN_eV": -1.71, "final-state_part_in_r²SCAN_eV": 0.03}], "in_r²SCAN": {"bader_charge_without_and_with_the_hole_e": [-1.22, -0.75], "correction_for_the_hole's_images_already_included_eV": 3.06}}, {"line": "O 1s", "atom": "O8", "which_is": "surface O bonded to H and 2 Zn", "atoms_like_it_with_itself": 1, "bond_lengths_ang": {"H": [0.99], "Zn": [2.01, 2.01]}, "hydrogen_bonds": ["donated to O, 1.87 Å from the H"], "height_over_the_clean_face's_outermost_heavy_atom_ang": 0.2, "binding_energy_eV": {"r²SCAN": 533.32, "HSE06": 533.19, "PBEsol": 533.47}, "shifts": [{"from": "the substrate's own line", "eV": {"r²SCAN": 0.04, "HSE06": 0.08, "PBEsol": -0.05}, "initial-state_part_in_r²SCAN_eV": -0.69, "final-state_part_in_r²SCAN_eV": 0.73}], "in_r²SCAN": {"bader_charge_without_and_with_the_hole_e": [-1.29, -0.87], "correction_for_the_hole's_images_already_included_eV": 2.97}}, {"line": "O 1s", "atom": "O9", "which_is": "surface O bonded to H and 2 Zn", "atoms_like_it_with_itself": 1, "bond_lengths_ang": {"H": [0.96], "Zn": [2.04, 2.06]}, "hydrogen_bonds": ["accepted from O, 2.08 Å from the H"], "height_over_the_clean_face's_outermost_heavy_atom_ang": 0.2, "binding_energy_eV": {"r²SCAN": 534.52, "HSE06": 534.44, "PBEsol": 534.61}, "shifts": [{"from": "the substrate's own line", "eV": {"r²SCAN": 1.24, "HSE06": 1.32, "PBEsol": 1.09}, "initial-state_part_in_r²SCAN_eV": 0.18, "final-state_part_in_r²SCAN_eV": 1.06}], "in_r²SCAN": {"bader_charge_without_and_with_the_hole_e": [-1.27, -0.82], "correction_for_the_hole's_images_already_included_eV": 2.98}}], "agreement_of_the_functionals": {"shifts_whose_sign_they_agree_on": 9, "shifts_whose_sign_they_disagree_on": 0, "other_shifts_within_0.1_eV_of_zero_in_one_or_more": 2, "their_mean_span": "0.15 eV, or 9% of the shifts' mean size"}, "clean_face's_top_atoms'_binding_energies_in_r²SCAN_eV": ["O bonded to H and 3 Zn, 0.0 Å deep: 534.63", "Zn bonded to 5 O, 1.1 Å deep: 1024.53", "Zn bonded to 4 O, 1.4 Å deep: 1024.38", "O bonded to 4 Zn, 1.7 Å deep: 533.29", "O bonded to 4 Zn, 2.1 Å deep: 533.06"], "structure": {"about": "In Å, with z along the outward normal. The atoms with lines are numbered, and the rest of the species and the slab's nearest atoms follow.", "cell_ang": [[11.174, 0.0, 0.0], [-5.587, 9.677, 0.0], [0.0, 0.0, 25.0]], "atoms": ["Zn1 0.00 0.00 0.00", "O2 1.95 -0.28 -0.22", "C3 2.82 0.60 0.46", "C4 2.64 0.49 1.96", "O5 -0.74 -1.74 -0.31", "Zn6 1.98 -0.17 -2.19", "O7 -0.66 1.66 -0.29", "O8 0.61 4.09 -0.78", "O9 0.58 -4.33 -0.78", "H 3.33 1.15 2.49", "H 1.62 0.79 2.24", "H 2.80 -0.54 2.28", "H 3.86 0.36 0.19", "H 2.63 1.65 0.15", "H 0.89 -4.91 -0.08", "H -0.18 -2.51 -0.10", "H 0.21 3.31 -0.33", "Zn -0.91 1.48 -2.16", "O 0.12 -0.15 -2.85", "Zn -0.91 -1.73 -2.29", "O 2.86 1.57 -2.66", "O 2.87 -1.90 -2.68", "Zn 1.76 3.18 -2.15", "Zn -0.75 4.50 -2.19", "Zn 1.81 -3.51 -2.19", "Zn -0.78 -4.85 -2.23", "O 0.04 -3.26 -3.03", "O 0.03 2.93 -3.09", "H 0.85 -8.15 -0.02", "Zn -0.80 -8.15 -2.27", "Zn 1.80 6.41 -2.20", "O -2.71 -4.88 -2.65", "O 0.84 -8.15 -0.98", "O -0.01 6.16 -2.95", "O 2.89 -5.13 -2.65", "Zn 1.83 -6.77 -2.25", "Zn 2.85 1.48 -4.69", "O 0.00 -6.49 -2.95"]}, "run_times": ["the ground state of a slab in VASP, in PBEsol and then r²SCAN and then HSE06, with its answer to a field (122 atoms): 2,049 s on 16 vCPUs (AMD EPYC).", "a core hole of a slab in VASP, in PBEsol and then r²SCAN and then HSE06, 9 runs (122 atoms): 1,232 to 2,068 s each on 16 vCPUs (AMD EPYC, Intel Xeon)."]}